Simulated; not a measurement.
{"subject": "Diffusion of one Sn adatom on W(110)", "series": ["Adatoms on W(110), in which the adatom changes", "Sn adatoms on metals' bcc (110) faces, in which the substrate's metal changes"], "substrate": "The cell has W₆₄ and one adatom, in 10.95 × 10.95 Å at 109°, and is 22.2 Å high. It was cut from the bcc crystal (a = 3.162 Å in r²SCAN+rVV10), with close-packed rows along x, and its lowest 32 atoms are held. The clean slab was relaxed in each semilocal method, also from one random shake, which found nothing lower by over 0.02 eV. No other reconstruction was tried, whatever the real face does.", "method": {"r²SCAN+rVV10": "Plane-wave PAW in the DFT code, with a cutoff of 450 eV (the middle of a smooth one), 3 × 3 k-points centred on Γ, Gaussian smearing of 0.15 eV extrapolated to zero, and a dipole correction. Sites and saddles were run without spin, unless a test of each found a lower magnetic state. Each site and saddle is converged to 0.03 eV/Å on DFT's own forces, and each saddle's DFT curvature along its path is negative or nearly zero, unless a doubt says otherwise. Forces had an SCF tolerance of 1e-6 eV an atom, which is looser than the default. Each energy had the default, and the program's search for lower electronic states.", "PBEsol": "Converged in the same way at its own lattice constant (-0.2%), with a cutoff of 420 eV. Its points began at r²SCAN+rVV10's, and it had no search of its own for other sites or paths.", "RPBE": "Converged in the same way at its own lattice constant (+1.1%), with a cutoff of 420 eV. Its points began at r²SCAN+rVV10's, and it had no search of its own for other sites or paths.", "search": "The learned potential PET-MAD-S v1.6.0, corrected to this case's 11 r²SCAN+rVV10 points, proposed the structures. From 6 unlike places it found 1 site and traced 2 paths between sites, and 2 exchanges with one surface atom, of which DFT followed the lowest if it came within about 0.6 eV of the hops. Every energy here is DFT's, but which sites a saddle joins, and the stability of each point in other directions, rest on that corrected potential. An exchange that DFT didn't follow can still end far below the adatom's lowest site.", "left_out": "The energies have no zero-point or thermal part, and no spin–orbit coupling. The cell is neutral, and the surface has no defects but those named."}, "known_errors": ["Against 87 measured barriers on flat faces, mostly of metals, r²SCAN+rVV10's median error is 26% (0.08 eV), more often too high than too low, which misses our mark of 20%. Between cases that share an adatom or a substrate and differ by over 0.1 eV, it has the right order in 169 of 186 pairs, with a mean error of 47% of the mean difference. The measurements have errors too, and those of different laboratories sometimes differ severalfold. On the 67 that all three have, the median errors are 25% in r²SCAN+rVV10, 26% in PBEsol and 19% in RPBE.", "Against 26 measured adsorption energies of metal atoms, nearly all on metals, r²SCAN+rVV10's median error is 26% (0.53 eV; always guessing the measured median gives 15%), and it binds too strongly in 21. That misses our mark of 10%.", "A harder search from other starts, begun on another potential, was made for 24 random cases of this sort. It changed none of 31 barriers by over 0.03 eV, and 2 more had a value in only one of the searches. Rearranged structures are only met by chance, and it met one over 0.1 eV below the usual search's lowest in 1 of those cases. In one its lowest site was 1.6 eV (20%) higher.", "In 15 random cases on flat metals, two more layers with a finer k-mesh and more vacuum changed barriers by a mean of 0.01 eV (2% of their mean size) and at most 0.03 eV, and adsorption energies by a mean of 0.04 eV (1% or less of their mean size) and at most 0.14 eV. In 1 case the larger cell gave no barrier. In one more the two cells' lowest sites were unlike structures, 2.8 eV apart.", "In 11 random cases on flat metals, a wider cell changed barriers by a mean of 0.01 eV (3% of their mean size) and at most 0.07 eV, and adsorption energies by a mean of 0.04 eV (1% of their mean size) and at most 0.11 eV. In one more the two cells' lowest sites were unlike structures, 1.1 eV apart."], "meanings": "An adsorption energy is from the clean slab and the free atom, and is negative where the atom binds. A barrier for hopping is the highest saddle on the lowest route that was found from the adatom's lowest site to a copy of it, less that site's energy. A structure counts as rearranged, and not as a site, if an atom of the slab has left its place, or if the adatom lies over 2 Å below where it would touch the slab from above (by covalent radii).", "energies_eV": {"barrier for hopping, in the easiest direction": {"r²SCAN+rVV10": 0.485, "PBEsol": 0.462, "RPBE": 0.396}, "adsorption energy": {"r²SCAN+rVV10": -4.783, "PBEsol": -4.812, "RPBE": -3.973}}, "agreement_between_methods": ["The barrier for hopping spans 0.089 eV among these 3 methods, or 20% of their mean size.", "The adsorption energy spans 0.839 eV among these 3 methods, or 19% of their mean size.", "They agree on the sign of each energy that more than one of them gives."], "rates_per_second": {"about": "At 25, 100, 250 and 400 °C, for crossing one copy of that saddle from the site that its barrier counts from, by transition-state theory with no tunnelling or recrossing. Every method takes r²SCAN+rVV10's prefactors, which treat the adatom alone, on a held slab, as a quantum harmonic oscillator. The prefactors haven't been checked against measurements, and an error of 0.1 eV in a barrier changes a rate 49-fold at 25 °C and 5.6-fold at 400 °C.", "hopping, in the easiest direction": {"prefactor": "2.2e12, 2.2e12, 2.2e12, 2.2e12 (from vibrations of 1.8, 2.9 and 4.3 THz at the site, and 2.4 and 4.3 THz across the saddle)", "r²SCAN+rVV10": "1.4e4, 6.1e5, 4.6e7, 5.0e8", "PBEsol": "3.4e4, 1.2e6, 7.6e7, 7.5e8", "RPBE": "4.4e5, 9.7e6, 3.3e8, 2.3e9", "fastest_over_slowest": "32, 16, 7.2, 4.6"}}, "routes_in_r²SCAN+rVV10": {"barrier for hopping, in the easiest direction": "Routes of this height span the whole plane. On the corrected potential one of them has 1 move, of 2.7 Å, and advances by (2.7, 0.0) Å."}, "sites_and_saddles_in_r²SCAN+rVV10": {"lowest site": {"place": "a long bridge (the lattice's own site)", "nearest_neighbours_A": "2 W at 2.75, 2 W at 3.09", "height_over_the_clean_slab's_outermost_atom_A": 2.2, "most_displaced_atom_of_the_slab": "W, by 0.08 Å", "adatom's_Bader_charge_e": -0.05, "adatom's_Hirshfeld_moment_muB": 0.0, "change_in_the_work_function_eV": -0.07, "atoms_around_the_adatom_A": "Sn 0.00 0.00 0.00; W 0.96 1.35 -2.19; W -0.96 -1.35 -2.19; W 1.81 -1.28 -2.15; W -1.81 1.28 -2.15; W 0.00 0.00 -4.36"}, "saddle of the hop": {"energy_over_the_lowest_site_eV": 0.485, "place": "a short bridge", "nearest_neighbours_A": "2 W at 2.75", "height_over_the_clean_slab's_outermost_atom_A": 2.35, "most_displaced_atom_of_the_slab": "W, by 0.08 Å", "adatom's_Bader_charge_e": 0.06, "adatom's_Hirshfeld_moment_muB": 0.0, "change_in_the_work_function_eV": -0.09, "adatom's_rough_share_of_the_motion_along_the_path": 0.97, "atoms_around_the_adatom_A": "Sn 0.00 0.00 0.00; W 0.45 -1.37 -2.34; W -0.45 1.37 -2.34; W -2.27 -1.28 -2.32; W 2.27 1.28 -2.32; W -3.18 1.30 -2.33; W 3.18 -1.30 -2.33"}}, "clean_surface": {"work_function_eV": {"r²SCAN+rVV10": 4.98, "PBEsol": 4.91, "RPBE": 4.67}, "top_layer's_d_band_centre_from_the_Fermi_level_eV": {"r²SCAN+rVV10": {"W": 0.0}}}, "free_atom": {"moment_muB": {"r²SCAN+rVV10": 2.0, "PBEsol": 2.0, "RPBE": 2.0}, "has_fractional_occupations_in": ["PBEsol"]}, "run_times": ["r²SCAN+rVV10 relaxation of a bulk metal in the DFT code (1 atoms): 9 s on 8 vCPUs (AMD EPYC).", "r²SCAN+rVV10 relaxation of a clean slab (64 atoms): 432 s on 16 vCPUs (AMD EPYC).", "search for sites and paths on the learned potential PET-MAD-S v1.6.0 (65 atoms): 175 s on 8 vCPUs (AMD EPYC).", "r²SCAN+rVV10 single points that steer the search in the DFT code, 2 runs (65 atoms): 60 to 150 s each on 16 vCPUs (AMD EPYC, AMD EPYC 9755).", "search for sites and paths on the learned potential PET-MAD-S v1.6.0, corrected to the DFT points so far, 2 runs (65 atoms): 201 to 379 s each on 8 vCPUs (AMD EPYC).", "r²SCAN+rVV10 points that settle a minimum, and its search for lower states, in the DFT code (65 atoms): 827 s on 16 vCPUs (Intel Xeon).", "r²SCAN+rVV10 points that settle a saddle, and its search for lower states, in the DFT code (65 atoms): 1,026 s on 16 vCPUs (AMD EPYC).", "r²SCAN+rVV10 single point of a clean slab, with the search for lower states, in the DFT code (64 atoms): 322 s on 16 vCPUs (AMD EPYC).", "r²SCAN+rVV10 states of a free atom in the DFT code (1 atoms): 148 s on 8 vCPUs (AMD EPYC).", "r²SCAN+rVV10 single points for the adatom's vibrations in the DFT code, 2 runs (65 atoms): 191 to 265 s each on 16 vCPUs (AMD EPYC, Intel Xeon 6975P-C).", "PBEsol relaxation of a bulk metal in the DFT code (1 atoms): 8 s on 8 vCPUs (AMD EPYC).", "PBEsol relaxation of a clean slab, 2 runs (64 atoms): 22 to 196 s each on 16 vCPUs (AMD EPYC).", "PBEsol single point of a clean slab, with the search for lower states, in the DFT code (64 atoms): 198 s on 16 vCPUs (AMD EPYC).", "PBEsol states of a free atom in the DFT code (1 atoms): 70 s on 8 vCPUs (AMD EPYC).", "PBEsol points that settle a minimum, and its search for lower states, in the DFT code (65 atoms): 212 s on 16 vCPUs (AMD EPYC).", "PBEsol points that settle a saddle, and its search for lower states, in the DFT code (65 atoms): 274 s on 16 vCPUs (AMD EPYC).", "RPBE relaxation of a bulk metal in the DFT code (1 atoms): 7 s on 8 vCPUs (AMD EPYC).", "RPBE relaxation of a clean slab, 2 runs (64 atoms): 18 to 209 s each on 16 vCPUs (AMD EPYC).", "RPBE single point of a clean slab, with the search for lower states, in the DFT code (64 atoms): 231 s on 16 vCPUs (AMD EPYC).", "RPBE states of a free atom in the DFT code (1 atoms): 39 s on 8 vCPUs (AMD EPYC).", "RPBE points that settle a minimum, and its search for lower states, in the DFT code (65 atoms): 239 s on 16 vCPUs (AMD EPYC).", "RPBE points that settle a saddle, and its search for lower states, in the DFT code (65 atoms): 266 s on 16 vCPUs (AMD EPYC)."]}